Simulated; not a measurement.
{"formula": "La2Ru2Si2C", "space_group": "C2/m", "property": "Bader charges", "method": {"name": "r²SCAN, with Bader's analysis of the density", "program": "our DFT code", "known_error": "In our tests on over 100 crystals, our DFT code's and VASP's mean charges of an element differed by 0.01 e in the median, and by about 0.3 e at most, in perchlorates, where our DFT code's match a calculation with all the electrons."}, "notes": ["A Bader charge is not an oxidation state: in a salt it's usually smaller, and in an alloy it also counts how the atoms share the space.", "Our own script averages the atoms' charges, and gives any maximum of the density on a bond between two like atoms of a non-metal or metalloid to those atoms.", "Electrons between the atoms, as in an electride, count as an atom's unless the density has a maximum there."], "structure": {"cell": {"a": 11.339, "b": 4.126, "c": 7.194, "beta": 126.85}, "sites": [["La", "4i", 0.4414, 0, 0.6942], ["Ru", "4i", 0.1936, 0, 0.0844], ["Si", "4i", 0.1839, 0, 0.7424], ["C", "2a", 0, 0, 0]], "relaxed_in": "r²SCAN", "starting_structure": "a calculated one, made by putting other elements into a structure from the Materials Project or the Crystallography Open Database and relaxing it with the learned potential PET-OMat"}, "values": {"mean_charges_e": {"La": 1.54, "Ru": -0.74, "Si": -0.24, "C": -1.13}, "mean_basin_volumes_Å3": {"La": 21.8, "Ru": 19.9, "Si": 19.3, "C": 12.6}}, "ground_state": {"method": "r²SCAN", "program": "our DFT code", "energy_above_hull_meV_per_atom": 0, "magnetic_order": "none"}, "run_times": {"this_property": ["Our DFT code, r²SCAN single point with Bader charges (7 atoms, 672 k-points): 13 s on 16 vCPUs (AMD EPYC)."]}}